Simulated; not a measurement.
{"film": "amorphous InGaZnO₄", "defect": "one N in place of an O", "series": "N atoms in place of O in amorphous InGaZnO₄, from site to site", "method": "Plane-wave PAW DFT in our DFT code, at the one k-point (¼, ¼, ¼) and at the film's own fixed lattice. r²SCAN found the structures, with the middle of a smooth cutoff at 330 eV in the searches and then at 540 eV. HSE06, DD-PBE0 and HISS are single points at those structures, at 510 eV. DD-PBE0 has 1/ε∞ = 0.276 of exact exchange, by the film's calculated ε∞, and HISS is a double range-separated hybrid. An even number of electrons was relaxed without spin, and then tested for a lower magnetic state in r²SCAN, but not in the hybrids. \"HSE06, relaxed\" is no single point, but has each structure converged again in HSE06. At each charge DFT relaxed starting structures about the site. Where a first round of those gave a form of the wanted sort, with an even number of electrons, a learned potential proposed more. The lowest form of that sort was taken, which needn't be the lowest in the cell. Where hops were searched, it then settled, step by step, into any lower minimum that it reaches with its charge kept, either over less than 0.2 eV or, if that minimum is no hop away, by a way no higher than its lowest hop. The film wasn't annealed about it. At −1 it's the ion N³⁻ at the chosen O's site, or within 2.5 Å of it. At 0 that N has one hole, and at +1 it's bonded to a neighbouring O, wherever the two then lie. A lone N with two holes, or one that is bonded to several O, wasn't searched. A single hole counts as trapped if two atoms have at least 0.45 of its spin in r²SCAN, by Hirshfeld's moments. r²SCAN tends to spread a hole, and to distort the film too little about it. It may find none where a hybrid would, and the hybrids' single points may bind one too weakly. That, or a missed form, would make the correlation energy U too low. A formation energy has the Fermi level at the same method's conduction edge, counts N from ½N₂ and O from ½O₂ at rest, and has Kumagai and Oba's correction for a charge's images. A level (q/q′) is the Fermi level at which those charges' lowest forms tie. Unless they say otherwise, levels are counted from the same method's conduction edge in the perfect cell, with its atoms at rest, so a positive one is in the band. The valence edge is that cell's highest filled level, and a level under it means that the holes would rather be in the band. Two charges' forms may lie at different places, and what is calculated from both then includes the energy of that move. The edges are from a 2×2×2 mesh through Γ. Electrons that spread over more than a quarter of the atoms are the band's, and give no value. Atoms' charges and spins, lengths and harmonic wavenumbers are r²SCAN's, the last with all but the defect's own atoms held. A free energy adds the ideal gases, those atoms' modes and an O₂'s spin states, less the chosen O's three modes for each O of the film that those atoms include or replace, and no other change in the film's vibrations or edges. To see whether the glass itself had relaxed, each of r²SCAN's forms was undone and relaxed, which can miss a gain. A form one hop away wasn't, and may include one. It's the end of a hop that was recorded, and others may end lower. In, Ga and Zn count as bonded to O, F or N within 2.65, 2.35 and 2.5 Å, and to Cl within 0.35 more. Two anions are bonded within 2.1 Å, or 2.3 with Cl. A metal's count of O leaves out an added O₂. Its bond to O is broken or made if it passes that length by 0.15 Å on both sides. Coordinates are in Å from the middle of the defect's anions, or from the O that has most of a lone hole, as are a form's distances to the chosen site and to other forms. The film's change leaves out any atom that is added or taken out, with its bonds.", "film's_making": "The film is modelled by 8 cubic, periodic and stoichiometric cells of 168 atoms, with no surface and no hydrogen of their own. A learned potential cooled each from a melt, at 10 K/ps from 1,900 to 700 K, at no pressure. r²SCAN relaxed the cells to zero pressure, though a cube keeps a shear stress of about 1 GPa, and aged them: it put a vacancy (neutral, and +2) or a proton at each O, or a hydride beside each metal atom, relaxed, undid that and relaxed again, and kept any form that was over 0.04 eV lower with no O–O or metal–metal bond. A wider search can still find lower ones. A sputtered or ALD film isn't made so, and its structure may differ.", "known_errors": "At 30 sites of ten such defects in three compositions, r²SCAN's search was repeated with up to twice the starts and other random shakes. Of their 55 forms, 51 kept their energy within 0.05 eV. The other four differed by 0.3 to 0.5 eV (20 to 35% of r²SCAN's mean gap), two each way, so a search can miss a lower form. In cells four times as large, relaxed again in r²SCAN at the lower cutoff and with no new search, 55 formation energies moved by 0.13 eV, and 39 levels by 0.12 (root mean squares; both about 9% of that gap). Those of charged added O, of two holes and of two trapped electrons moved by up to 0.5. At the same structures, 16 r²SCAN levels differed in VASP by 0.04 eV, and 47 formation energies by 0.08 (root mean squares; 3 and 6% of that gap). From each method's conduction edge, 27 two-electron levels of added O, and of N, F or Cl in an O's place, lay on average 0.60 eV higher in r²SCAN than in the RPA with G₀W₀'s edge, and 0.42 higher in HSE06 (20 and 14% of G₀W₀'s gap). DD-PBE0's and HISS's differed from the RPA's by 2 and 4% of it (root mean squares).", "lab_check": "No energy or level of this defect in an amorphous film was compared with a measurement, so those and their trends with composition are unchecked. In crystals, the enthalpies of making Zn₃N₂, GaN and InN from their metals' oxides and N₂, with O₂ given off, were compared with measured ones, at 298 K and with r²SCAN's harmonic modes. HSE06's were 8% too low (0.39 eV for each N; a root mean square), which misses our bar of 0.2 eV, DD-PBE0's 8%, r²SCAN's 6% and HISS's 3%. HSE06's changes between metals were off by 22% of the measured changes, within our bar of 50%. In crystalline ZnO, the (0/−1) level's depth under the conduction edge was compared with a measured optical threshold. HSE06's was 45% too shallow (0.95 eV), which misses our bar of 0.3 eV, r²SCAN's 72%, DD-PBE0's 30% and HISS's 27%, though a threshold can overstate a level's depth. There HSE06 puts most of the neutral form's hole on N, as is observed. The level's change between oxides is unchecked. HSE06's gap of amorphous InGaZnO₄ is 21% under measured ones, and DD-PBE0's and HISS's are 8 to 9% over.", "cell": {"atoms": "In24 Ga24 Zn24 O96", "side_Å": 12.84, "film's_density_g/cm³": 5.84}, "site": "cell 5, site 92 (In3Ga), an O that was chosen at random, apart from its cell's others", "that_O_in_the_perfect_film": {"its_metals_(and_how_many_O_each_has)": "Ga at 1.83 Å (4 O), In at 2.11 Å (6 O), In at 2.18 Å (6 O), In at 2.27 Å (6 O)", "Bader_charge_e": -1.32, "electron's_potential_energy_over_the_mean_at_O_eV": -0.35, "atoms_within_3.5_Å_of_it_xyz": "O 0.00 0.00 0.00; Ga 1.01 -0.91 -1.23; In 0.20 1.42 1.54; In -1.60 -1.19 0.88; In -1.25 1.20 -1.47; O -0.06 -0.19 -2.61; O -2.75 0.32 -0.26; O -1.21 2.52 0.25; O -1.66 0.58 2.29; O 0.10 -2.14 2.01; O 2.56 0.07 -1.48; O 1.01 -2.68 -0.77; O 2.18 2.14 0.67; O -2.12 -2.39 -0.85; Ga 2.43 1.94 -1.20; O 1.22 0.25 3.09; O 0.80 2.70 -1.80"}, "cell's_gap_eV": {"r²SCAN": 1.36, "HSE06": 2.48, "DD-PBE0": 3.43, "HISS": 3.39, "HSE06, relaxed": 2.52}, "calculated_static_permittivity_in_the_correction": 13.1, "charges": [{"charge": "+1", "starting_structures": "42, of which 2 shared their charge with a band, or had no bond to hold it", "it_is": "N bonded to an O", "bonds": ["O–N at 1.525 Å"], "its_anions": [{"atom": "O", "its_metals_(and_how_many_O_each_has)": "Ga at 1.99 Å (4 O), Zn at 2.34 Å (5 O), Zn at 2.47 Å (5 O)", "Bader_charge_e": -0.86}, {"atom": "N", "its_metals_(and_how_many_O_each_has)": "Ga at 1.94 Å (3 O), In at 2.16 Å (4 O), In at 2.23 Å (5 O)", "Bader_charge_e": -0.91}], "from_the_chosen_site_Å": 1.82, "film's_change": {"furthest_move": "In by 0.76 Å", "move_over_0.5_Å": "1 In and 1 O", "bonds_broken": "3 In–O", "bonds_made": "1 In–O"}, "atoms_within_3.5_Å_xyz": "O 0.23 -0.51 0.52; N -0.22 0.51 -0.52; Ga 0.61 0.22 -2.24; Ga -0.10 0.00 2.42; In -2.35 0.14 -0.58; In -0.25 2.57 0.32; O 0.81 1.57 1.95; O 0.67 -1.62 -2.11; Zn 1.67 -2.15 -0.32; Zn 2.33 0.22 1.57; O -2.25 1.85 0.95; O 3.03 -1.42 0.92", "its_own_atoms'_wavenumbers_cm⁻¹": [760, 678, 507, 445, 306, 217], "formation_energy_eV": {"r²SCAN": 5.59, "HSE06": 5.69, "DD-PBE0": 6.14, "HISS": 6.43, "HSE06, relaxed": 5.69}, "of_which_the_images'_correction_in_r²SCAN_eV": 0.09, "to_add_for_a_free_energy_eV": {"against": "1 bar of N₂ and 0.2 bar of O₂", "100 °C": -0.09}}, {"charge": "0", "starting_structures": "7, of which 1 shared their charge with a band, or had no bond to hold it", "its_anions": [{"atom": "N", "its_metals_(and_how_many_O_each_has)": "Ga at 1.85 Å (3 O), In at 2.10 Å (5 O), In at 2.14 Å (5 O), In at 2.52 Å (5 O)", "Bader_charge_e": -1.24, "spin": 0.65}], "atoms_with_at_least_0.1_of_the_hole's_spin": [{"atom": "N", "its_metals_(and_how_many_O_each_has)": "Ga at 1.85 Å (3 O), In at 2.10 Å (5 O), In at 2.14 Å (5 O), In at 2.52 Å (5 O)", "Bader_charge_e": -1.24, "spin": 0.65, "is_the_defect's_own_atom": true}, {"atom": "O", "its_metals_(and_how_many_O_each_has)": "Ga at 1.84 Å (4 O), Zn at 2.09 Å (5 O), In at 2.33 Å (5 O)", "Bader_charge_e": -1.22, "spin": 0.14, "from_the_first_Å": 2.72, "is_the_defect's_own_atom": false}], "from_the_chosen_site_Å": 0.22, "film's_change": {"furthest_move": "O by 0.09 Å"}, "atoms_within_3.5_Å_xyz": "N 0.00 0.00 0.00; Ga 0.98 -0.79 -1.36; In 0.11 1.55 1.42; In -1.72 -1.06 0.71; In -1.36 1.34 -1.66; O 0.09 -1.99 1.84; O -0.13 -0.04 -2.72; O -2.83 0.46 -0.44; O -1.79 0.76 2.17; O -1.29 2.63 0.06; O 0.97 -2.60 -0.96; O 2.51 0.21 -1.68; O 2.14 2.32 0.52; O 1.16 0.38 2.98; O -2.23 -2.29 -1.02; Ga 2.38 2.07 -1.35", "formation_energy_eV": {"r²SCAN": 5.0, "HSE06": 5.09, "DD-PBE0": 5.11, "HISS": 5.23, "HSE06, relaxed": 5.08}}, {"charge": "−1", "starting_structures": "22", "it_is": "a nitride ion", "its_anions": [{"atom": "N", "its_metals_(and_how_many_O_each_has)": "Ga at 1.83 Å (3 O), In at 2.06 Å (5 O), In at 2.12 Å (5 O), In at 2.17 Å (4 O)", "Bader_charge_e": -1.58}], "from_the_chosen_site_Å": 0.05, "film's_change": {"furthest_move": "O by 0.14 Å"}, "atoms_within_3.5_Å_xyz": "N 0.00 0.00 0.00; Ga 1.05 -0.90 -1.19; In 0.19 1.38 1.52; In -1.54 -1.19 0.85; In -1.21 1.11 -1.43; O 0.01 -0.28 -2.67; O -2.80 0.30 -0.24; O -1.27 2.56 0.24; O -1.69 0.64 2.35; O 2.63 0.06 -1.49; O 1.08 -2.73 -0.80; O 0.15 -2.25 2.05; O 2.27 2.23 0.68; O 1.25 0.19 3.10; O -2.12 -2.44 -0.88; Ga 2.49 1.92 -1.18; O 0.90 2.71 -1.81", "its_own_atoms'_wavenumbers_cm⁻¹": [839, 545, 490], "highest_filled_Kohn–Sham_level,_where_it's_over_the_valence_edge_and_lies_at_the_defect,_from_the_conduction_edge_eV": {"r²SCAN": -0.96, "HSE06": -1.89, "DD-PBE0": -2.81, "HISS": -2.7, "HSE06, relaxed": -1.95}, "formation_energy_eV": {"r²SCAN": 4.16, "HSE06": 3.86, "DD-PBE0": 3.48, "HISS": 3.64, "HSE06, relaxed": 3.82}, "of_which_the_images'_correction_in_r²SCAN_eV": 0.13, "to_add_for_a_free_energy_eV": {"against": "1 bar of N₂ and 0.2 bar of O₂", "100 °C": -0.05}}], "between_the_charges'_forms_in_r²SCAN_Å": {"+1 and 0": 1.6, "+1 and −1": 1.8, "0 and −1": 0.2}, "levels_from_the_conduction_edge_eV": {"(+1/−1)": {"r²SCAN": -0.72, "HSE06": -0.91, "DD-PBE0": -1.33, "HISS": -1.39, "HSE06, relaxed": -0.94}, "(+1/0)": {"r²SCAN": -0.59, "HSE06": -0.6, "DD-PBE0": -1.03, "HISS": -1.19, "HSE06, relaxed": -0.62}, "(0/−1)": {"r²SCAN": -0.84, "HSE06": -1.22, "DD-PBE0": -1.63, "HISS": -1.59, "HSE06, relaxed": -1.26}}, "those_levels_over_the_valence_edge_eV": {"(+1/−1)": {"r²SCAN": 0.64, "HSE06": 1.57, "DD-PBE0": 2.1, "HISS": 2.0, "HSE06, relaxed": 1.58}, "(+1/0)": {"r²SCAN": 0.77, "HSE06": 1.88, "DD-PBE0": 2.4, "HISS": 2.2, "HSE06, relaxed": 1.9}, "(0/−1)": {"r²SCAN": 0.52, "HSE06": 1.26, "DD-PBE0": 1.81, "HISS": 1.8, "HSE06, relaxed": 1.26}}, "correlation_energy_U,_the_second_electron's_level_less_the_first's_eV": {"r²SCAN": -0.25, "HSE06": -0.62, "DD-PBE0": -0.59, "HISS": -0.4, "HSE06, relaxed": -0.64}, "stablest_of_these_charges_at_the_conduction_edge,_before_any_hop": {"r²SCAN": "−1", "HSE06": "−1", "DD-PBE0": "−1", "HISS": "−1", "HSE06, relaxed": "−1"}, "those_methods_agree_on_it": true, "formation_energy_of_this_site's_bare_vacancy,_before_any_settling_elsewhere,_by_charge_eV": {"+2": {"r²SCAN": 4.07, "HSE06": 4.34, "DD-PBE0": 5.21, "HISS": 5.55, "HSE06, relaxed": 4.41}, "0": {"r²SCAN": 3.95, "HSE06": 3.73, "DD-PBE0": 3.8, "HISS": 4.24, "HSE06, relaxed": 3.73}}, "energy_of_filling_it_from_½N₂,_with_electrons_at_the_conduction_edge_eV": {"from charge 0 to −1": {"r²SCAN": 0.2, "HSE06": 0.13, "DD-PBE0": -0.32, "HISS": -0.59, "HSE06, relaxed": 0.09}, "from charge +2 to −1": {"r²SCAN": 0.08, "HSE06": -0.47, "DD-PBE0": -1.72, "HISS": -1.9, "HSE06, relaxed": -0.59}}, "note_on_the_runs": "A run of rough relaxations has up to four, with the time of all and the steps of the longest.", "run_times": ["rough r²SCAN relaxations of a search, in our DFT code, 29 runs (168 atoms): 52 to 1,252 s each on 4 vCPUs (AMD EPYC, Intel Xeon).", "relaxations with a learned potential, and not DFT, 2 runs (168 atoms): 5 to 7 s each on one shared H100.", "r²SCAN relaxation and single point, in our DFT code, 3 runs (168 atoms): 499 to 745 s each on 8 vCPUs (Intel Xeon).", "single points in HSE06, DD-PBE0, HISS, with the search for lower states, in our DFT code, 3 runs (168 atoms): 60 to 105 s each on one H100.", "HSE06 relaxation and single point, in our DFT code, 3 runs (168 atoms): 25 to 56 s each on one H100.", "r²SCAN force constants by finite differences, in our DFT code, 3 runs (168 atoms): 182 to 1,359 s each on 8 vCPUs (AMD EPYC, Intel Xeon).", "the molecule N₂ in each method, with its modes, in our DFT code (2 atoms): 578 s on 8 vCPUs (Intel Xeon).", "the molecule O₂ in each method, in our DFT code (2 atoms): 231 s on 8 vCPUs (AMD EPYC).", "r²SCAN relaxation and single point, in our DFT code (168 atoms): 12 s on one H200.", "single points in HSE06, DD-PBE0, HISS, with the search for lower states, in our DFT code (168 atoms): 46 s on one H200.", "HSE06 relaxation and single point, in our DFT code (168 atoms): 19 s on one H200.", "single points in r²SCAN, HSE06, DD-PBE0, HISS, with the search for lower states, in our DFT code (168 atoms): 130 s on one H100.", "single points in HSE06, with the search for lower states, in our DFT code (168 atoms): 35 s on one H200."]}